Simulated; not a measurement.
{"formula": "BaNpO2(PO4)·H2O", "space_group": "P2_1/c", "property": "surface energy and band edges", "of": {"face": "(0 1 1)", "termination": "H (out of OH), with O (out of OH) at 0.38 Å, NpO2 (out of NpO2H) at 0.70 Å, O at 0.91 Å, H (out of NpO2H) at 1.25 Å, H at 1.43 Å, H (out of OH) at 1.51 Å, O (out of OH) at 1.95 Å and P at 2.25 Å beneath it as cut"}, "method": {"name": "r²SCAN on a slab, with HSE06 for the band edges that are marked so", "program": "dft", "known_error": "Magnets with a gap are untested, and on ten faces of other crystals ionisation energies were on average 0.8 eV too low in r²SCAN and 0.4 eV off in HSE06, and up to 1.7 and 1.1 too low."}, "notes": ["The slab was started in the crystal's magnetic order, and no other was tried at the face.", "Its f electrons can settle in other orbitals than the crystal's, which isn't checked directly. In our tests that moved a metal's surface energy by about 0.1 J/m², and made an oxide's far too high.", "The band edges are the crystal's own, and leave out the face's states in the gap.", "The moments are sizes, for each element's outermost atoms, however deep those lie. Each is within a sphere whose radius is about 0.4 of its atom's shortest bond, so a change in that bond at the face changes the value by that alone.", "The cut isn't flat, but goes round some atoms.", "The cut breaks 6.0 Np–O (2.33 to 2.43 Å) and 4.0 Ba–O (2.75 to 2.92 Å) bonds per nm², besides 2.0 Ba–O (3.44 Å) and 2.0 H–O (1.80 Å) contacts, for the two new faces together.", "The slab's atoms weren't shaken in DFT, so any distortion that orders the orbitals at the face may have been missed. In our tests with a U on six faces whose ions have a choice of orbitals, shaking lowered two surface energies, by 12 and 23%.", "The slab is bare and stoichiometric. A learned potential (PET-OMat) chose its cut and starting positions, from which r²SCAN relaxed it, with its middle held. A reconstruction may have been missed.", "The remaining notes are on the crystal's structure and ground state.", "A partly filled 5f shell has several states in r²SCAN, and a calculation can end in one that is up to 0.1 eV per atom above the lowest, with another gap and another ranking of the magnetic orders.", "The ground state's moments on neptunium are the spins alone, without the orbital moments that spin–orbit coupling brings. The real moments on neptunium, and their order, may be quite different, or they may vanish.", "r²SCAN puts the filled 5f levels of neptunium too high and the empty ones too low, so the real gap may be much wider than r²SCAN's, as it was by 1.5 to 2 eV in our tests of three dioxides.", "With spin–orbit coupling a gap in r²SCAN is usually too narrow, so it needn't be nearer the real one than the gap without.", "r²SCAN can choose the wrong magnetic order, or give one to a crystal that really has none."], "caution": "Some of these results are doubtful; see the notes after them.", "values": {"surface_energy_J_per_m2": null, "ionisation_energy_eV": 4.8, "electron_affinity_eV": 2.97, "ionisation_energy_hse06_eV": 6.23, "electron_affinity_hse06_eV": 2.14, "gap_at_face_eV": 1.7, "filled_surface_states_above_valence_top_eV": 0.13, "tensile_surface_stress_averaged_over_directions_N_per_m": 0.3, "outer_atoms_move_out_from_slab_middle_A": {"H": -1.24}, "moment_within_spheres_of_topmost_atoms_μB": {"Np": 1.52}, "their_moment_within_spheres_in_the_crystal_μB": {"Np": 1.59}}, "structure": {"cell": {"a": 6.85, "b": 7.082, "c": 13.221, "beta": 102.56}, "sites": [["Ba", "4e", 0.0718, 0.0576, 0.3537], ["Np", "4e", 0.4724, 0.2303, 0.1788], ["H", "4e", 0.1098, 0.0681, 0.9788], ["H", "4e", 0.1528, 0.5394, 0.3848], ["P", "4e", 0.4166, 0.7149, 0.077], ["O", "4e", 0.0732, 0.0637, 0.904], ["O", "4e", 0.2022, 0.2328, 0.6735], ["O", "4e", 0.2052, 0.6524, 0.0291], ["O", "4e", 0.2497, 0.7041, 0.3048], ["O", "4e", 0.4262, 0.6057, 0.6452], ["O", "4e", 0.4492, 0.2372, 0.5009], ["O", "4e", 0.478, 0.0639, 0.3408]], "relaxed_in": "r²SCAN", "starting_structure": "a calculated one from the Materials Project", "slab": {"atoms": 144, "thickness_A": 18.6, "surface_cell": {"a": 6.85, "b": 15.0, "gamma": 78.9}}}, "ground_state": {"method": "r²SCAN", "program": "dft", "energy_above_hull_meV_per_atom": 0, "magnetic_order": "antiferromagnetic", "kind_of_order_is_decided_in_this_method": false}, "notes_on_the_results": {"notes": ["Relaxed in a learned potential, the crystal would itself distort in this face's cell. That may have lowered the surface energy by up to 0.08 J/m², so it isn't given as a value. The slab's free planes may have distorted too, so its other values are less sure.", "Relaxing moves H atoms by up to 1.3 Å, so the values are of a face that has rearranged, and may no longer end as it was cut.", "The values leave out spin–orbit coupling, which takes the crystal's gap from 1.83 to 1.67 eV, and can move both band edges.", "The remaining notes are on the crystal's structure and ground state.", "The magnetic order is undecided, since the lowest states are too close to rank with confidence.", "The gap depends on the order: in r²SCAN and on the same k-points, another state, with a net moment of 1.0 μB per formula unit, has a gap that is 0.07 eV narrower.", "The ground state's band edges weren't searched for again with spin–orbit coupling, so its gap with that may be too wide."]}, "run_times": {"this_property": ["The learned potential PET-OMat, first guess at the structure, which DFT may not use (48 atoms): 10 s on 4 vCPUs (AMD EPYC).", "The learned potential PET-OMat, screening and relaxations of candidate slabs, 6 runs: from 9 s (at most 96 atoms) to 20 min (at most 200 atoms, 7 faces) on 16 vCPUs (Intel Xeon), summing to 56 min.", "r²SCAN relaxation in a fixed cell, with its SCF unconverged, 2 runs (96 atoms, spin-polarised, cell with vacuum): 32 min (6 k-points) and 52 min (3 k-points, 2 steps) on 16 vCPUs (Intel Xeon).", "r²SCAN relaxation in a fixed cell, with its SCF unconverged (240 atoms, 4 k-points, spin-polarised, cell with vacuum): 73 min on 32 vCPUs (Intel Xeon).", "r²SCAN relaxation in a fixed cell, 2 runs (96 atoms, spin-polarised, cell with vacuum): 78 min (3 k-points, 8 steps) and 3.9 h (6 k-points, 23 steps) on 32 vCPUs (Intel Xeon).", "r²SCAN relaxation in a fixed cell, 3 runs (144 atoms, spin-polarised, cell with vacuum): from 1.8 h (6 k-points, 7 steps) to 3.7 h (4 k-points, 27 steps) on 16 vCPUs (Intel Xeon), summing to 9.3 h.", "r²SCAN single point, with its SCF unconverged (96 atoms, 6 k-points, spin-polarised, cell with vacuum): 27 min on 16 vCPUs (Intel Xeon).", "r²SCAN single point (96 atoms, 6 k-points, spin-polarised, cell with vacuum): 33 min on 32 vCPUs (Intel Xeon).", "r²SCAN single point, 8 runs (spin-polarised): from 1.8 min (48 atoms, 24 k-points) to 2.4 h (144 atoms, 6 k-points, cell with vacuum) on 16 vCPUs, summing to 6.0 h.", "r²SCAN single point with band energies, 3 runs (spin-polarised): from 50 s (48 atoms, 12 k-points, bands at 1 k-point) to 2.3 h (144 atoms, 6 k-points, bands at 17 k-points, cell with vacuum) on 16 vCPUs (Intel Xeon), summing to 4.3 h.", "HSE06 single point with band energies, 2 runs (48 atoms, 12 k-points, bands at 3 k-points, spin-polarised): 20 to 23 min each on 32 vCPUs (Intel Xeon).", "PBEsol+U single point, 2 runs (48 atoms, 4 k-points, spin-polarised): 45 s to 1.7 min each on 4 vCPUs (AMD EPYC).", "PBEsol+U search for the lowest filling of the orbitals (48 atoms, 4 k-points, spin-polarised, light settings): 2.5 min on 4 vCPUs (AMD EPYC).", "HSE06 single point (96 atoms, 2 k-points, spin-polarised, cell with vacuum): 3.1 h on 32 vCPUs (Intel Xeon).", "r²SCAN relaxation in a fixed cell, out of memory (240 atoms, 4 k-points, spin-polarised, cell with vacuum): 9 s on 32 vCPUs (Intel Xeon).", "r²SCAN relaxation in a fixed cell, unfinished (240 atoms, 4 k-points, spin-polarised, cell with vacuum): 8.3 h on 32 vCPUs (Intel Xeon).", "Together these used 969 vCPU-hours.", "These runs were for 3 cuts of its faces together."]}}